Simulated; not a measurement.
{"formula": "Cs3As", "space_group": "P6_3cm", "property": "relaxed structure and ground state", "method": {"name": "r²SCAN+rVV10", "program": "dft", "in_general": "The crystal is relaxed with density functional theory in a plane-wave PAW code, using r²SCAN+rVV10, with spin. That is r²SCAN, a meta-GGA functional, with the nonlocal rVV10 term for dispersion forces. DFT starts from a learned potential's guess (PET-MAD or PET-OMat) where that lies near the starting structure, and from the starting structure too where the guess goes far. A few collinear magnetic orders are tried wherever a moment survives, and the relaxation keeps the starting symmetry unless such an order lowers it. All this is at 0 K, for perfectly ordered crystals, without zero-point energy, spin–orbit coupling or a Hubbard U."}, "structure": {"cell": {"a": 10.652, "c": 11.097}, "sites": [["Cs", "2a", 0, 0, 0], ["Cs", "4b", "1/3", "2/3", 0.1554], ["Cs", "6c", 0.29, 0, 0.2556], ["Cs", "6c", 0.3705, 0, 0.926], ["As", "6c", 0.3271, 0, 0.5894]], "relaxed_in": "r²SCAN+rVV10", "starting_structure": "a measured one from the Crystallography Open Database", "before_relaxation": {"space_group": "P6_3cm", "cell": {"a": 10.783, "c": 11.147}, "sites": [["Cs", "2a", 0, 0, 0], ["Cs", "4b", "1/3", "2/3", 0.1258], ["Cs", "6c", 0.2957, 0, 0.2427], ["Cs", "6c", 0.3669, 0, 0.9112], ["As", "6c", 0.3284, 0, 0.5773]]}}, "values": {"volume_Å3_per_atom": 45.44, "density_g_per_cm3": 4.33, "formation_energy_eV_per_atom": -0.465, "cohesive_energy_eV_per_atom": 1.81, "band_gap_eV": 0.39, "least_direct_gap_eV": 0.4, "magnetic_order": "none"}, "measured": ["Measured at an unlisted temperature: a = 10.783 Å and c = 11.147 Å (Hirt and Deiseroth, Zeitschrift für Kristallographie - New Crystal Structures 218, 6, 2003; COD 8100296). The relaxed volume is 2.9% smaller. In the measured cell, the relaxed fractional coordinates put every atom within 0.17 Å of its measured place."], "notes_on_the_results": {"notes": ["Relaxed Cs₃As: space group P6_3cm, 24 atoms in the primitive cell, 45.44 Å³ per atom, 4.33 g/cm³", "Neighbours: Cs1 has 3 As at 3.62 Å [CsAs₃, with angles of 113°]. Cs2 has 3 As at 3.66 Å [CsAs₃, with angles of 116°]. Cs3 has 3 As (1 at 3.72 and 2 at 3.78 Å) and 1 Cs at 3.76 Å [CsAs₃, with angles of 106 and 121°; 1 more As at 4.48 Å]. Cs4 has 4 As (1 at 3.70, 1 at 3.76 and 2 at 4.15 Å) and 5 Cs at 3.76 to 4.08 Å [CsAs₄ tetrahedron, uneven bonds, angles 93 to 126°]. As has 10 Cs at 3.62 to 4.15 Å.", "Formation energy: −0.465 eV per atom, from bcc Cs (space group Im-3m) and grey As (space group R-3m).", "Magnetism: no moments survive from a start with parallel spins.", "Band gap (r²SCAN+rVV10): 0.39 eV, indirect, from a point near k = (0.25, 0, 0) to Γ. At their nearest, the two edges' k-points lie 0.17 Å⁻¹ apart. The least direct gap is 0.40 eV, at Γ. Here k is in the reciprocal axes of the conventional cell."]}, "run_times": {"this_calculation": ["r²SCAN+rVV10 single point, 2 runs (24 atoms, spin-polarised): 13 s (3×3×3 k-mesh, light settings) and 19 s (18 k-points) on 16 vCPUs (AMD EPYC).", "r²SCAN+rVV10 single point (24 atoms, 3×3×3 k-mesh, light settings): 82 s on 4 vCPUs (Intel Xeon).", "r²SCAN+rVV10 relaxation, 2 runs (24 atoms): 18 s (4×4×4 k-mesh, 2 steps) and 32 s (3×3×3 k-mesh, 6 steps) on 16 vCPUs.", "r²SCAN+rVV10 single point with band energies, 2 runs (24 atoms, 3×3×3 k-mesh): 21 s (bands at 19 k-points) and 28 s (bands at 40 k-points) on 16 vCPUs (AMD EPYC).", "Together these used 40 vCPU-minutes."]}}